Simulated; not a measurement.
{"formula": "C6H4CdN2O4S3", "space_group": "P2_12_12_1", "property": "spin–orbit splittings at the band edges", "method": {"name": "r²SCAN with spin–orbit coupling", "program": "dft", "known_error": "In our tests on 11 semiconductors with no atom heavier than tellurium, r²SCAN's split-off energies were typically 5% under the measured ones (in Carrier and Wei, arXiv:cond-mat/0403409), while its gaps are usually too narrow, and its spin splittings have had only one test against measurement (Sakano et al., arXiv:1205.3005)."}, "notes": ["The bands, and so the gap, were made self-consistent with spin–orbit coupling, with no atom moved.", "Coordinates of k are in the reciprocal axes of the conventional cell.", "The remaining notes are on the crystal's structure and ground state.", "The gap in r²SCAN+rVV10 is typically 20 to 30% too narrow, by our tests."], "values": {"r²SCAN_gap_without_the_coupling_eV": 3.14, "r²SCAN_gap_with_the_coupling_eV": 3.14, "valence_top_at": "zone-boundary point k = (0.5, 0, 0.5)", "conduction_bottom_at": "near k = (0.08, 0, 0)", "valence_spin_splitting_meV": 0, "conduction_spin_splitting_meV": 1}, "structure": {"cell": {"a": 4.687, "b": 8.027, "c": 25.666}, "sites": [["Cd", "4a", 0.1962, 0.1616, 0.4377], ["C", "4a", 0.0166, 0.8376, 0.3623], ["C", "4a", 0.0527, 0.6141, 0.4387], ["C", "4a", 0.0853, 1.0043, 0.0212], ["C", "4a", 0.1196, 0.2213, 0.6317], ["C", "4a", 0.2241, 0.807, 0.1826], ["C", "4a", 0.2207, 0.0984, 0.7847], ["O", "4a", 0.0402, 0.3698, 0.4909], ["O", "4a", 0.1318, 0.6671, 0.8725], ["O", "4a", 0.1914, 0.9489, 0.4985], ["O", "4a", 0.2413, 0.3036, 0.5967], ["N", "4a", 0.1468, 0.0054, 0.8248], ["N", "4a", 0.2031, 0.958, 0.3682], ["H", "4a", 0.0211, 0.8705, 0.1763], ["H", "4a", 0.1536, 0.5404, 0.4082], ["H", "4a", 0.181, 0.6838, 0.1989], ["H", "4a", 0.2165, 0.6864, 0.4589], ["S", "4a", 0.0144, 0.7597, 0.2994], ["S", "4a", 0.0446, 0.077, 0.7258], ["S", "4a", 0.207, 0.2583, 0.0894]], "relaxed_in": "r²SCAN+rVV10", "starting_structure": "a measured one from the Crystallography Open Database"}, "ground_state": {"method": "r²SCAN+rVV10", "program": "dft", "energy_above_hull_meV_per_atom": 262, "magnetic_order": "none"}, "notes_on_the_results": {"notes": ["Without the coupling, neither edge is a threefold level that lies clear of the other bands, so no split-off energy is given.", "Spins at the valence edge: the band's two branches lie within 1 meV of each other. At the zone-boundary point k = (0.5, 0, 0.5) the level is fourfold, or nearly, so no one linear coefficient describes it.", "Spins at the conduction edge: the band's two branches lie within 1 meV of each other. The edge lies 0.112 Å⁻¹ from Γ, where time reversal makes them meet, and 2.4 meV lower than the band there. That is more than the splitting, so the edge has been moved by something else, and no linear coefficient describes it."]}, "run_times": {"this_property": ["r²SCAN single point, 2 runs (80 atoms): 9 s (15 k-points) and 38 s (48 k-points) on 16 vCPUs (AMD EPYC).", "r²SCAN single point with band energies, 3 runs (80 atoms, 15 k-points): from 21 s (bands at 7 k-points) to 51 s (bands at 37 k-points) on 16 vCPUs (AMD EPYC), summing to 2.0 min.", "r²SCAN+SOC single point with band energies (80 atoms, 15 k-points, with a search for the band edges over many further k-points): 7.1 min on 16 vCPUs (AMD EPYC).", "Together these used 2.6 vCPU-hours."]}}